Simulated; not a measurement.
{"formula": "Sc2In", "space_group": "P6_3/mmc", "property": "surface energy and work function", "of": {"face": "(1 0 -1 0)", "termination": "ScIn, with 2 Sc at 1.45 Å beneath it as cut"}, "method": {"name": "r²SCAN on a slab", "program": "dft", "known_error": "In our r²SCAN tests on four faces of Fe and Ni, work functions were 0.25 to 1.0 eV too low, and Fe's mean surface energy matched measurement; other magnets' are untested."}, "notes": ["Those differ slightly, which adds to the error of any difference between the runs, and can by itself fail a check.", "The slab was started in the crystal's magnetic order, and no other was tried at the face.", "The surface stress is rough: in our test on one face of a metal, it went from 0.8 to 1.9 N/m with the mesh and the thickness.", "The moments are sizes, for each element's outermost atoms, however deep those lie. Each is within a sphere whose radius is about 0.4 of its atom's shortest bond, so a change in that bond at the face changes the value by that alone.", "The cut breaks 25.2 Sc–In (2.91 to 3.30 Å) and 12.6 Sc–Sc (3.30 Å) bonds per nm², for the two new faces together.", "The slab is bare and stoichiometric. A learned potential (PET-OMat) chose its cut and starting positions, from which r²SCAN relaxed it. A reconstruction may have been missed, and no other thickness was tried.", "The remaining notes are on the crystal's structure and ground state.", "r²SCAN can give a metal moments that are too large, or that the real one lacks, and can choose the wrong order."], "caution": "The crystal's structure or ground state is in some doubt; see the notes after the results.", "structure": {"cell": {"a": 5.034, "c": 6.296}, "sites": [["Sc", "2a", 0, 0, 0], ["Sc", "2c", "1/3", "2/3", 0.25], ["In", "2d", "1/3", "2/3", 0.75]], "relaxed_in": "r²SCAN", "starting_structure": "a calculated one from the Materials Project", "slab": {"atoms": 18, "thickness_A": 13.1, "surface_cell": {"a": 5.03, "b": 6.3, "gamma": 90.0}}}, "values": {"surface_energy_J_per_m2": 1.4, "work_function_eV": 3.78, "tensile_surface_stress_averaged_over_directions_N_per_m": 1.8, "outer_atoms_move_out_from_slab_middle_A": {"Sc": 0.01, "In": -0.06}, "moment_within_spheres_of_topmost_atoms_μB": {"Sc": 0.03}, "their_moment_within_spheres_in_the_crystal_μB": {"Sc": 0.23}}, "ground_state": {"method": "r²SCAN", "program": "dft", "energy_above_hull_meV_per_atom": 0, "magnetic_order": "ferromagnetic", "kind_of_order_is_decided_in_this_method": false}, "notes_on_the_results": {"notes": ["Another cut of this face gives 1.37 J/m².", "The remaining notes are on the crystal's structure and ground state.", "The magnetic order is undecided, since the lowest states are too close to rank with confidence."]}, "run_times": {"this_property": ["The learned potential PET-OMat, first guess at the structure, which DFT may not use (6 atoms): 12 s on 4 vCPUs (AMD EPYC).", "The learned potential PET-OMat, screening and relaxations of candidate slabs, 3 runs (at most 96 atoms): from 19 s (1 face) to 2.7 min (13 faces) on 16 vCPUs, summing to 3.7 min.", "r²SCAN relaxation in a fixed cell, 5 runs (spin-polarised, cell with vacuum): from 23 s (12 atoms, 64 k-points, 4 steps) to 3.5 min (36 atoms, 24 k-points, 5 steps) on 16 vCPUs (AMD EPYC), summing to 10 min.", "r²SCAN single point, 8 runs (spin-polarised): from 33 s (6 atoms, 1,638 k-points) to 3.5 min (36 atoms, 54 k-points, cell with vacuum) on 16 vCPUs (AMD EPYC), summing to 10 min.", "r²SCAN single point, 2 runs (6 atoms, spin-polarised): 34 s (11×11×11 k-mesh) and 92 s (1,485 k-points) on 4 vCPUs (AMD EPYC).", "r²SCAN relaxation in a fixed cell (18 atoms, 48 k-points, spin-polarised, cell with vacuum, 4 steps): 3.4 min on 16 vCPUs (AMD EPYC).", "Together these used 7.5 vCPU-hours.", "These runs were for 5 cuts of its faces together."]}}